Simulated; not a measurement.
{"defect": "Ga in place of Si", "place": "1.2 Å into the amorphous SiO₂ from interface 2, the N face, (000-1), of Al₀.₂₅Ga₀.₇₅N under SiO₂", "stack": "SiO₂ on the polar faces of Al₀.₂₅Ga₀.₇₅N", "series": ["Ga on the Si site of amorphous SiO₂ in a stack of SiO₂ on the polar faces of Al₀.₂₅Ga₀.₇₅N, by its depth at interface 2, the N face, (000-1), of Al₀.₂₅Ga₀.₇₅N under SiO₂"], "model": "The clean cell has 266 atoms and is 11.5 × 11.5 Å in the plane. It repeats 12 Å of Al₀.₂₅Ga₀.₇₅N and 13 Å of amorphous SiO₂, with no vacuum. In the plane the Al₀.₂₅Ga₀.₇₅N has r²SCAN's lattice constant of GaN (a = 3.184 Å). About a quarter of each plane's cations are Al, at random, but its band edges are an ordered alloy's. The film is one small, fully bonded network of about 2.3 g/cm³, which stands in for the glass. Interface 1 has nine Ga–O and three Al–O bonds to the film. Interface 2 has seven N–Si and four N–Ga bonds to the film, with four Ga atoms in the film beside it. Both faces' bonding was chosen by counting electrons, to fill every bond and to offset the crystal's polarisation. The cell has one threefold Al atom and three threefold O atoms. The cell began with the bonds of a model of SiO₂ on the polar faces of GaN. That is one of 48 networks that were annealed by switching bonds under a model of springs, with six H atoms on chosen sorts of site. The learned potential PET-MAD relaxed the lowest, and r²SCAN chose among eight for a low energy, a clean gap, a small field in the channel and a usual density. The cell was aged until 47 anneals and pushes with PET-MAD proposed nothing that r²SCAN put 0.01 eV lower. r²SCAN then relaxed its atoms and its period. A real interface has many local structures, and this is only one.", "method": "Plane-wave PAW DFT in our DFT code, with waves that fade out about a cutoff of 510 eV and end at 561, the one k-point (¼, ¼, ¼) and 0.01 eV of Gaussian smearing. The meta-GGA r²SCAN and the screened hybrid HSE06 each relaxed all the atoms, at a fixed lattice. The learned potential PET-MAD, which knows no charge, relaxed 50 starts near this site and proposed 21 forms. Rough neutral single points, and then the relaxed states' orbitals, suggested which charges could be stable with the Fermi level between about -0.9 and 5.3 eV on HSE06's scale below. No charge past ±4 was tried, nor past ±2 in a cell that differs from the clean one only by an O atom or an added H. r²SCAN relaxed the likeliest forms, and some that were built by rule, with the charge +3, +2, +1, 0 or −1. In each charge that it held, it also relaxed any new form among the lowest two that another learned potential found from those forms and 32 or more distortions. That search had two rounds, whose starts and forms are counted together, repeats included. The second had more and other distortions, and handed up to twice as many forms to r²SCAN. HSE06 relaxed the lowest of them and further starts, with the charge +1, 0 or −1. Each charge's lowest state was then solved again, in every functional, with a free spin and a search for lower electronic states. A charge counts only if it stays at the defect. Its periodic images are removed by this study's own solution of Komsa and Pasquarello's model, with a Gaussian charge and a fitted dipole between layers of calculated permittivity, lined up at the far atoms. As a check, HSE06 relaxed each state again in a cell of twice the area, without that search. A layer's band edges are calculated apart, in the same functional on a k-mesh, and lined up by the potential at its inner atoms. They are the bulk material's, and lack a thin layer's confinement, though a monolayer's are those of the lone sheet. A crystal's have r²SCAN's shift from spin–orbit coupling, which nothing else has, and a glass's lie in the tails of its bands. No energy has vibrations or temperature.", "known_errors": "Against 10 measured levels of dangling bonds at Si and SiC under SiO₂, HSE06 was 0.58 eV off on average (28% of the gap). That failed our check, as it did no better between like cases than predicting no change. On Si its +1/0 levels were on average 0.31 eV too low (28%), and its 0/−1 levels 0.13 eV too high (12%). On SiC those of a C adatom over a second-layer C, which may not be the measured centre, were 2.01 eV too high (62%). On the hollow site, which was tried afterwards, its +1/0 level was 0.43 eV too low (13%), and its 0/−1 level 0.92 eV too high (28%). Against 46 measured levels of main-group defects in bulk crystals, placed in the middle of such stacks' channels, HSE06 gave a value for 43, and was 0.13 eV off on average (7% of the gap). That missed our marks, but beat predicting no change between like cases. Against 24 measured levels of transition metals placed likewise, HSE06 was 0.18 eV off on average (13% of the gap). That passed our check. Against 9 measured levels in insulators, which are less surely assigned, HSE06 gave a value for 7, and was 0.54 eV off on average (8% of the insulator's calculated gap), mostly too low. That missed our marks, but beat predicting no change between like cases. Against 36 measured valence offsets at insulators, HSE06 was 0.73 eV off on average (36% of their size), mostly too low. That missed our marks, but beat predicting no change between like cases. HSE06's isotropic hyperfine couplings were a median of 22% from 9 measured ones. That missed our marks, but beat predicting no change between like cases. This stack's HSE06 barrier for holes from Al₀.₂₅Ga₀.₇₅N into amorphous SiO₂, at its (0001) face, is 2.27 eV (70%) under one laboratory's measurement. A 4×4 k-mesh moved r²SCAN's formation energies of seven defects by up to 0.03 eV (about 1%) in a stack on Si that is 12 Å wide, and a Si vacancy's by 0.18 eV (about 5%) in one of 11 Å. The search for forms had one round unless the method says two, and it can miss a lower one, above all in a glass. After one round, a harder search put some charge over 0.1 eV lower in r²SCAN in 18 of 70 random defects, by 0.55 eV on average (19% of those formation energies) and up to 1.3. After two, a third round did so in 8 of 50 others, by 0.47 eV on average (23% of those formation energies) and up to 1.0. A state with fewer than two unpaired electrons had our DFT code's light search for lower electronic states, and its standard one lowered none of 180 such states. In 139 defects, VASP's r²SCAN levels on the same structures differed by 0.02 eV on average (0.8% of the first layer's HSE06 gap).", "notes": ["In HSE06 these atoms have left their sites in the clean stack, by up to 2.0 Å: in charge +1, O171 and O246. The energies and levels of such a charge include that rearrangement.", "In charge 0 the atoms ended in different forms in HSE06 and r²SCAN, so part of their difference is one of structure.", "In HSE06's charge +1 the stack's own anions have bonded to each other (N6–O246), which takes two holes. A level that makes such a bond may be the stack's own, and the search reaches it beside only some defects.", "The defect may have further levels in its own layer's wider gap, since a charge whose orbital lies in the bands of Al₀.₂₅Ga₀.₇₅N can't be kept on it here."], "conventions": "Edges, levels and orbitals count from each functional's own valence edge of Al₀.₂₅Ga₀.₇₅N, where that layer comes nearest to the defect. A formation energy has the Fermi level there, and exchanges atoms with α-Ga and Si. A solid element has its r²SCAN structure, a dense k-mesh, and no spin unless it's Cr, Mn, Fe, Co or Ni. A hybrid's energy for a metal is a doubtful zero, as the program often warned there of an unstable state, and its search lowered Co and Ni by 0.1 to 0.3 eV an atom. Atoms keep their numbers in the clean stack. The near atoms' places count from the defect's centre, with z across the layers. Each is at its periodic image nearest that, so a bond may cross the cell's edge. An IAO charge is an atom's charge in our DFT code's intrinsic atomic orbitals. A distortion includes any shift of whole layers against each other, which so small a cell can exaggerate.", "the_site_in_the_clean_stack_in_HSE06": {"atoms": [{"atom": "Si206", "bonds_angstrom": ["O 1.554", "O 1.626", "O 1.646", "N 1.782"], "bond_angles_degrees": [103.5, 105.2, 105.7, 113.1, 114.3, 114.9], "iao_charge": 1.72}]}, "band_edges_eV": {"HSE06": {"Al₀.₂₅Ga₀.₇₅N": {"valence": 0.0, "conduction": 3.72}, "amorphous SiO₂": {"valence": -0.86, "conduction": 6.61}}, "HISS": {"Al₀.₂₅Ga₀.₇₅N": {"valence": 0.0, "conduction": 4.6}, "amorphous SiO₂": {"valence": -1.07, "conduction": 7.47}}, "TASK": {"Al₀.₂₅Ga₀.₇₅N": {"valence": 0.0, "conduction": 3.68}, "amorphous SiO₂": {"valence": -0.69, "conduction": 7.8}}, "r²SCAN": {"Al₀.₂₅Ga₀.₇₅N": {"valence": 0.0, "conduction": 2.9}, "amorphous SiO₂": {"valence": -0.57, "conduction": 5.79}}, "G₀W₀ from HSE06, in the bulk crystal, on HSE06's scale, with no like correction to the defect's levels": {"known_error": "G₀W₀'s edges aren't shown to be better than the hybrids'. It has no vertex terms or vibrations, its gap of Si is 1.41 eV, or 26% over the 1.12 measured at room temperature, and a start from r²SCAN made seven crystals' gaps 6 to 15% narrower.", "Al₀.₂₅Ga₀.₇₅N": {"valence": -0.83, "conduction": 3.65}}}, "lowest held charges as the Fermi level rises through the gap of Al₀.₂₅Ga₀.₇₅N": {"HSE06": ["+1", "−1"], "HISS": ["+1", "−1"], "TASK": ["+1", "−1"], "r²SCAN": ["+1", "−1"]}, "charge_transition_levels": [{"charges": "+1/0", "eV": {"HSE06": 2.23, "HISS": 2.53, "TASK": 1.22, "r²SCAN": 1.42}, "against Al₀.₂₅Ga₀.₇₅N": {"in the gap": ["HSE06", "HISS", "TASK", "r²SCAN"]}, "in_HSE06": {"both_charges_can_be_the_lowest": false, "mass_weighted_distortion_angstrom_root_u": 14.7, "note": "The two charges differ in their bonds, so the distortion and any relaxation energy include that rebonding, which may have a barrier.", "from the edges of Al₀.₂₅Ga₀.₇₅N, eV": {"over_valence": 2.23, "under_conduction": 1.49}, "from the edges of amorphous SiO₂, eV": {"over_valence": 3.09, "under_conduction": 4.39}, "eV in a cell of twice the area": 2.24}}, {"charges": "+1/−1", "eV": {"HSE06": 1.47, "HISS": 1.81, "TASK": 0.72, "r²SCAN": 0.83}, "against Al₀.₂₅Ga₀.₇₅N": {"in the gap": ["HSE06", "HISS", "TASK", "r²SCAN"]}, "in_HSE06": {"both_charges_can_be_the_lowest": true, "mass_weighted_distortion_angstrom_root_u": 13.3, "note": "The two charges differ in their bonds, so the distortion and any relaxation energy include that rebonding, which may have a barrier.", "from the edges of Al₀.₂₅Ga₀.₇₅N, eV": {"over_valence": 1.47, "under_conduction": 2.25}, "from the edges of amorphous SiO₂, eV": {"over_valence": 2.33, "under_conduction": 5.14}, "eV in a cell of twice the area": 1.52}}, {"charges": "0/−1", "eV": {"HSE06": 0.72, "HISS": 1.09, "TASK": 0.22, "r²SCAN": 0.24}, "against Al₀.₂₅Ga₀.₇₅N": {"in the gap": ["HSE06", "HISS", "TASK", "r²SCAN"]}, "in_HSE06": {"both_charges_can_be_the_lowest": false, "note": "The two charges differ in their bonds, so the distortion and any relaxation energy include that rebonding, which may have a barrier.", "from the edges of Al₀.₂₅Ga₀.₇₅N, eV": {"over_valence": 0.72, "under_conduction": 3.0}, "from the edges of amorphous SiO₂, eV": {"over_valence": 1.58, "under_conduction": 5.89}, "at the fixed atoms of charge 0": {"vertical_level_eV": 2.21, "relaxation_energy_eV": 1.49}, "eV in a cell of twice the area": 0.81}}], "U = E(q+1) + E(q−1) − 2E(q), in eV, by q": {"0": {"HSE06": -1.51, "HISS": -1.45, "TASK": -1.0, "r²SCAN": -1.18}}, "charge_states": [{"charge": "+1", "formation_energy_eV": {"HSE06": 1.87, "HISS": 1.61, "r²SCAN": 2.63}, "in_HSE06": {"net_spin_moment_mu_B": 0, "atoms": [{"atom": "Ga267", "bonds_angstrom": {"O160": 1.76, "O251": 1.932, "N11": 1.966, "O170": 2.056}, "bond_angles_degrees": [72.5, 97.1, 100.7, 118.5, 122.2, 133.4], "iao_charge": 1.13}, {"atom": "N6", "bonds_angstrom": {"O246": 1.465, "Al22": 1.955, "Ga21": 1.975, "Ga24": 1.99}, "bond_angles_degrees": [97.5, 99.8, 109.2, 111.8, 114.1, 123.8], "iao_charge": -0.52, "iao_charge_in_the_clean_stack": -0.93}, {"atom": "Si179", "bonds_angstrom": {"O164": 1.58, "O249": 1.592, "O216": 1.621, "O246": 1.679}, "bond_angles_degrees": [103.5, 105.7, 109.5, 109.8, 109.9, 117.4], "iao_charge": 1.8, "iao_charge_in_the_clean_stack": 1.71}, {"atom": "Ga169", "bonds_angstrom": {"O172": 1.78, "O251": 1.843, "N8": 1.923, "O170": 1.968}, "bond_angles_degrees": [76.4, 92.3, 104.7, 105.0, 112.3, 150.3], "iao_charge": 1.17, "iao_charge_in_the_clean_stack": 1.15}, {"atom": "O171", "bonds_angstrom": {"Si186": 1.682, "Si209": 1.683}, "bond_angles_degrees": [156.5], "iao_charge": -0.9, "iao_charge_in_the_clean_stack": -0.89}, {"atom": "Si209", "bonds_angstrom": {"O162": 1.564, "O170": 1.638, "O171": 1.683, "N5": 1.807}, "bond_angles_degrees": [99.3, 102.2, 110.0, 110.5, 114.7, 119.8], "iao_charge": 1.7, "iao_charge_in_the_clean_stack": 1.7}, {"atom": "O246", "bonds_angstrom": {"N6": 1.465, "Si179": 1.679}, "bond_angles_degrees": [118.6], "iao_charge": -0.55, "iao_charge_in_the_clean_stack": -0.9}], "new_bonds_angstrom": {"N6–O246": 1.46, "N11–Ga267": 1.97, "O160–Ga267": 1.76, "Ga169–O251": 1.84, "O170–Ga267": 2.06, "O171–Si209": 1.68, "Si179–O246": 1.68, "O251–Ga267": 1.93}, "broken_bonds_angstrom": {"N6–Si179": 2.71, "Ga169–O171": 2.9, "Si209–O246": 3.34}, "largest_move_of_a_host_atom_angstrom": {"within 5 Å": 1.99, "beyond": 1.3}, "included_correction_for_periodic_images_eV": 0.16, "near_atoms_angstrom": {"Ga267": [-0.08, 0.42, -0.04], "O251": [1.48, -0.64, -0.46], "O170": [-0.72, -1.49, -0.43], "N11": [0.1, 0.36, 1.91], "O160": [-0.38, 1.97, -0.81], "Ga169": [0.99, -2.36, 0.02], "O246": [-2.59, 0.86, 0.56], "O255": [2.44, 1.47, -0.2], "Al23": [-0.34, -1.37, 2.57], "Si192": [2.94, -0.04, -0.07], "Si209": [-1.99, -2.39, 0.09], "Ga24": [-1.12, 1.73, 2.55], "Ga27": [1.89, 0.93, 2.51], "N8": [0.94, -2.59, 1.93], "N5": [-2.02, -2.02, 1.86], "Ga157": [-0.22, 3.67, -0.22], "N6": [-2.92, 1.12, 1.96], "O249": [-2.82, 1.56, -1.94], "Si179": [-3.68, 1.34, -0.62], "O172": [2.57, -3.02, -0.48], "O162": [-3.41, -2.15, -0.53], "O171": [-1.42, -3.92, -0.3], "Ga21": [-3.38, -0.71, 2.54], "O164": [-4.88, 0.32, -0.7], "O216": [-4.22, 2.77, -0.08], "Al22": [-4.26, 2.42, 2.55], "Si186": [-1.44, -5.43, -1.04]}}, "change of HSE06's formation energy in a cell of twice the area, eV": -0.02, "higher_forms_without_the_electronic_search": {"r²SCAN": [{"eV_higher": 0.53, "net_spin_moment_mu_B": 0, "new_bonds_angstrom": {"N6–O246": 1.55, "N11–Ga267": 1.98, "O160–Ga267": 1.75, "Ga169–O251": 1.99, "O170–Ga267": 1.93, "Si179–O246": 1.76, "O251–Ga267": 1.88}, "broken_bonds_angstrom": {"N6–Si179": 2.77}}]}}, {"charge": "0", "formation_energy_eV": {"HSE06": 4.1, "HISS": 4.15, "r²SCAN": 4.05}, "in_HSE06": {"net_spin_moment_mu_B": 1, "atoms": [{"atom": "Ga267", "bonds_angstrom": {"O251": 1.878, "O160": 1.887, "N11": 1.947, "O170": 1.994, "O246": 2.16}, "iao_charge": 1.12}, {"atom": "O160", "bonds_angstrom": {"Ga267": 1.887, "Ga157": 1.958}, "bond_angles_degrees": [127.5], "iao_charge": -0.36, "iao_charge_in_the_clean_stack": -0.87}, {"atom": "N6", "bonds_angstrom": {"Al22": 1.782, "Ga21": 1.844, "Ga24": 1.852}, "bond_angles_degrees": [116.2, 117.2, 118.5], "iao_charge": -1.01, "iao_charge_in_the_clean_stack": -0.93}, {"atom": "Si179", "bonds_angstrom": {"O164": 1.595, "O249": 1.618, "O216": 1.634, "O246": 1.672}, "bond_angles_degrees": [99.3, 100.3, 106.3, 115.2, 116.2, 118.9], "iao_charge": 1.8, "iao_charge_in_the_clean_stack": 1.71}], "new_bonds_angstrom": {"N11–Ga267": 1.95, "O160–Ga267": 1.89, "Ga169–O251": 2.13, "O170–Ga267": 1.99, "Si179–O246": 1.67, "O246–Ga267": 2.16, "O251–Ga267": 1.88}, "broken_bonds_angstrom": {"N6–Si179": 3.01}, "largest_move_of_a_host_atom_angstrom": {"within 5 Å": 0.99, "beyond": 0.75}, "hirshfeld_spins": {"O160": 0.85}, "hyperfine_couplings_MHz": [{"atom": "O160", "isotope": "O-17", "isotropic": -53.9, "principal_values": [-329.7, 82.6, 85.4]}, {"atom": "Ga267", "isotope": "Ga-69", "isotropic": -101.3, "principal_values": [-105.4, -101.4, -97.2]}, {"atom": "O255", "isotope": "O-17", "isotropic": -22.4, "principal_values": [-37.6, -14.9, -14.8]}, {"atom": "O249", "isotope": "O-17", "isotropic": -12.7, "principal_values": [-23.7, -7.3, -7.2]}], "localised_orbitals": [{"eV": 1.6, "spin": "down", "filling": 0.0, "share_on_the_near_atoms": 0.91, "largest_shares": {"O160": 0.8}}], "included_correction_for_periodic_images_eV": 0.0, "near_atoms_angstrom": {"Ga267": [0.0, 0.0, 0.0], "O251": [1.53, -1.0, -0.43], "O160": [-0.18, 1.64, -0.92], "N11": [0.1, 0.29, 1.92], "O170": [-0.72, -1.82, -0.4], "O246": [-2.16, 0.07, -0.02], "O255": [2.21, 1.3, -0.18], "Si209": [-2.19, -1.6, 0.24], "Si192": [2.87, -0.19, -0.06], "Al23": [-0.32, -1.43, 2.61], "Ga169": [0.82, -2.97, -0.05], "Ga24": [-1.24, 1.62, 2.54], "Ga27": [1.86, 0.86, 2.53], "N5": [-2.08, -1.87, 1.97], "N8": [0.91, -2.69, 1.93], "Ga157": [-0.34, 3.43, -0.15], "Si179": [-3.27, 1.12, -0.67], "O249": [-2.58, 1.38, -2.11], "N6": [-3.02, 1.16, 2.33], "O216": [-3.27, 2.64, -0.07], "Ga21": [-3.46, -0.6, 2.66], "O164": [-4.68, 0.38, -0.62], "Al22": [-4.26, 2.39, 2.68]}}, "change of HSE06's formation energy in a cell of twice the area, eV": -0.01, "higher_forms_without_the_electronic_search": {"HSE06": [{"eV_higher": 0.04, "net_spin_moment_mu_B": 1, "new_bonds_angstrom": {"N11–Ga267": 1.98, "O160–Ga267": 1.89, "Ga169–O251": 2.21, "O170–Ga267": 2.13, "Si179–O246": 1.78, "O246–Ga267": 1.97, "O251–Ga267": 1.85}}], "r²SCAN": [{"eV_higher": 1.11, "net_spin_moment_mu_B": 1, "new_bonds_angstrom": {"N6–O246": 1.49, "N11–Ga267": 2.0, "O160–Ga267": 1.77, "Ga169–O251": 1.92, "O170–Ga267": 1.92, "O171–Si209": 1.68, "O172–Si192": 1.95, "Si179–O246": 1.67, "O251–Ga267": 1.9}, "broken_bonds_angstrom": {"N6–Si179": 2.73, "Ga169–O171": 2.92, "Si209–O246": 3.32}}]}}, {"charge": "−1", "formation_energy_eV": {"HSE06": 4.82, "HISS": 5.23, "r²SCAN": 4.28}, "in_HSE06": {"net_spin_moment_mu_B": 0, "atoms": [{"atom": "Ga267", "bonds_angstrom": {"O160": 1.753, "O251": 1.899, "N11": 1.978, "O170": 2.013}, "bond_angles_degrees": [74.9, 102.2, 105.3, 113.2, 126.3, 127.9], "iao_charge": 1.11}, {"atom": "N6", "bonds_angstrom": {"Al22": 1.795, "Ga21": 1.86, "Ga24": 1.873, "Al51": 2.171}, "bond_angles_degrees": [89.4, 90.1, 92.8, 119.4, 119.5, 121.0], "iao_charge": -1.01, "iao_charge_in_the_clean_stack": -0.93}, {"atom": "Si179", "bonds_angstrom": {"O249": 1.602, "O164": 1.604, "O216": 1.636, "O246": 1.643}, "bond_angles_degrees": [104.1, 105.2, 107.4, 112.2, 112.6, 115.5], "iao_charge": 1.81, "iao_charge_in_the_clean_stack": 1.71}], "new_bonds_angstrom": {"N6–Al51": 2.17, "N11–Ga267": 1.98, "O160–Ga267": 1.75, "Ga169–O251": 2.08, "O170–Ga267": 2.01, "Si179–O246": 1.64, "O251–Ga267": 1.9}, "broken_bonds_angstrom": {"N6–Si179": 3.36}, "largest_move_of_a_host_atom_angstrom": {"within 5 Å": 1.13, "beyond": 0.77}, "included_correction_for_periodic_images_eV": 0.05, "near_atoms_angstrom": {"Ga267": [0.04, 0.15, -0.03], "O251": [1.53, -0.97, -0.41], "O170": [-0.75, -1.67, -0.39], "O160": [-0.4, 1.65, -0.82], "N11": [0.12, 0.3, 1.94], "O246": [-2.42, 0.07, 0.15], "O255": [2.33, 1.31, -0.17], "Si209": [-2.23, -1.56, 0.26], "Si192": [2.9, -0.2, -0.05], "Al23": [-0.32, -1.4, 2.61], "Ga169": [0.78, -2.88, -0.05], "Ga24": [-1.17, 1.65, 2.54], "Ga27": [1.89, 0.86, 2.53], "Ga157": [-0.26, 3.33, -0.26], "N8": [0.91, -2.67, 1.94], "N5": [-2.07, -1.87, 1.98], "Si179": [-3.42, 1.09, -0.68], "O249": [-2.76, 1.33, -2.12], "N6": [-2.97, 1.17, 2.66], "O216": [-3.51, 2.57, 0.01], "Ga21": [-3.44, -0.63, 2.67], "O164": [-4.83, 0.33, -0.68], "Al22": [-4.26, 2.42, 2.69], "Al51": [-2.93, 1.15, 4.83]}}, "change of HSE06's formation energy in a cell of twice the area, eV": 0.08, "higher_forms_without_the_electronic_search": {"r²SCAN": [{"eV_higher": 0.58, "net_spin_moment_mu_B": 0, "new_bonds_angstrom": {"N11–Ga267": 2.01, "O160–Ga267": 1.79, "Ga169–O251": 2.19, "Si179–O246": 1.81, "O246–Ga267": 1.98, "O251–Ga267": 1.88}, "broken_bonds_angstrom": {"N12–Ga157": 3.49}}]}}], "to_add_to_HSE06's_formation_energies_eV": {"with Si from amorphous SiO₂ that is in equilibrium with the element O": -8.58}, "charges_tried_and_not_held": {"r²SCAN": {"+3": "a hole lay in the stack's own filled states, wholly or in part", "+2": "the charge or a change of bonds went elsewhere in the stack"}}, "agreement_of_the_functionals": {"formation_energies_of_one_sign": "3 of 3"}, "run_times": ["r²SCAN relaxation in our DFT code (266 atoms): 43 s on 16 vCPUs (AMD EPYC).", "search of the defect's forms with the learned potential PET-MAD, 2 runs (266 atoms): 224 to 419 s each on 16 vCPUs (AMD EPYC).", "r²SCAN single point with a search for lower states in our DFT code (266 atoms): 146 s on 16 vCPUs (AMD EPYC).", "r²SCAN rough single points on the proposed forms in our DFT code, 4 runs (266 atoms): 104 to 282 s each on 16 vCPUs (AMD EPYC 9755, Intel Xeon Platinum 8259CL).", "r²SCAN relaxation in our DFT code, 27 runs (266 atoms): 13 to 69 s each on one H100.", "relaxations with a learned potential, and not DFT, 5 runs (266 atoms): 7 to 17 s each on one shared H100.", "r²SCAN single point with a search for lower states in our DFT code, 3 runs (266 atoms): 15 to 16 s each on one H100.", "HSE06 relaxation in our DFT code, 8 runs (266 to 532 atoms): 18 to 120 s each on one H100.", "HSE06 single point with a search for lower states in our DFT code (266 atoms): 35 s on one H200.", "HSE06 single point with a search for lower states in our DFT code, 4 runs (266 atoms): 39 to 52 s each on one H100.", "HISS single point with a search for lower states in our DFT code, 4 runs (266 atoms): 62 to 73 s each on one H100.", "TASK single point with a search for lower states in our DFT code, 3 runs (266 atoms): 13 to 18 s each on one H100.", "TASK single point with a search for lower states in our DFT code (266 atoms): 122 s on 16 vCPUs (AMD EPYC).", "HSE06 relaxation in our DFT code (532 atoms): 41 s on one H200."]}